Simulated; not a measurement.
{"material": "amorphous SiO₂/largely crystalline HfO₂ with an oxide layer of 50% In and 50% La, at 10.9×10¹⁴ cations/cm²", "family": "thinner and thicker dipole layers between amorphous silica and largely crystalline hafnia", "design": {"dopant": "In", "codopant": "La", "share": 50, "cations": 12}, "added_cations_1e14_per_cm2": {"In": 5.44, "La": 5.44}, "method": "Learned potentials made this structure. NEP89 quenched the two films, and PET-MAD relaxed them, and then, with every mass set to 25 u, melted the middle of the stack at 5000 K, held it at 3200 K for 4.5 ps, cooled it to 1400 K in 9 ps and then to 100 K, and relaxed it. r²SCAN at 500 eV (PAW, Γ point, dipole correction) then relaxed it for up to 12 steps, towards 0.12 eV/Å. Atoms tagged 0 stayed where the potentials put them, and those tagged 2 moved as one body. The undoped stacks' and crystalline oxides' values were calculated beforehand in the DFT code, with the same PAW files. A threshold shift is the vacuum step of a blank, which is the same stack with a layer of HfO₂, less this stack's. The blank's layer has as many cations as this one. What HSE06 adds to the blank is taken from a blank with eight. No cell was tested for whether bonds still join the silica to the hafnia.", "check_against_measurements": "At this dose the method failed its check. With La, Al and Y, mean shifts from the blank were 0.37 V off, where predicting no shift gives 0.29, though the three came out in the measured order. From the stack with no layer, which wasn't the check's zero, they were 0.20 V off. The measured values were interpolated or scaled from other doses, and the other elements and quantities are unchecked at this one. No measured shift was compared for In. Measured with La alone, in other stacks: −55 mV for each 10¹⁴/cm² (Suarez-Segovia et al., IEEE Electron Device Letters), and −0.35 V from a cap of unknown dose (Sato et al., VLSI Symposium 2008).", "limits": "There is no silicon channel, gate metal or fixed charge, and the layer was put at the interface by hand. The potentials have no explicit long-range electrostatics. PET-MAD's energies favour large dipoles more than r²SCAN's do, so it probably exaggerates differences between layers. The slab's free faces can set its gap. The melt's height is fixed by an assumed volume for each oxide, which the added thickness mostly repeats.", "note": "This is one small glass. Its step scatters from glass to glass by 0.6 to 1.2 V, depending on the layer, so only the mean of many is a prediction. A state's shares are as the DFT code divides it among the atoms, and another division would give other shares.", "zero_of_the_shifts": "The blank only adds HfO₂ to HfO₂, which should shift nothing, yet its vacuum step lies 0.41 ± 0.05 V from that of the stack with no layer, for an unknown cause. So the zero of these shifts is unsure by about that much, and those from the blank were mostly more negative than the measured ones.", "threshold_shift_of_all_cells_V": {"mean": -0.712, "standard_error": 0.066, "cells": 126, "mean_from_the_stack_with_no_layer": -0.309}, "r2SCAN": {"vacuum_step_hafnia_less_silica_eV": -2.024, "slab_gap_eV": 3.199, "highest_filled_state_shares": {"O": 0.95, "Si": 0.04, "Hf": 0.0, "La": 0.01, "In": 0.0}, "lowest_empty_state_shares": {"O": 0.57, "Si": 0.01, "Hf": 0.07, "La": 0.06, "In": 0.28}, "threshold_shift_V": 0.566, "largest_force_left_eV_per_angstrom": 0.187, "dopants": {"In": {"effective_coordination_number": 4.84, "oxygen_bond_angstrom": 2.111, "share_of_its_oxygens_on_Si": 0.39, "share_of_its_oxygens_on_Hf": 0.35}, "La": {"effective_coordination_number": 4.83, "oxygen_bond_angstrom": 2.403, "share_of_its_oxygens_on_Si": 0.42, "share_of_its_oxygens_on_Hf": 0.38}}, "Si_O_Si_bridges": 41, "oxygens_on_one_Si": 14, "O_O_bonds": 0}, "structure_from_the_learned_potentials": {"cell_angstrom": [10.5, 10.5, 30.0], "elements": "O O O O O O O O O Si O O Si Si O Si Si Si O O O O O O O Si O O O O O Si O O O O O O O O O O Si Si Si O Si O O O Si O O O Si Si O O Si Si Si O Si O Si Si O O Si O Si Si O Hf O O O O O O O Hf Hf O O O Hf Hf O Hf O O O Hf Hf O Hf O O O Hf O O O O O O Hf O O O O Hf O O Hf O Hf Hf O O O O Hf O Hf O O O O O Hf O Hf Hf O Hf Hf O Hf O Hf O O La In O La La O O In O O In O In La O O O La O O La In O O O O O O In O", "tags": "100100010010101110101101110110001101111000110010000000101110111110110000222121121221112121122211111112121211212221111122122112111222221221222122111111111111111111111111111111", "positions_angstrom": [[4.465, 1.317, 9.396], [7.977, 2.748, 6.674], [0.426, 9.484, 7.257], [10.34, 1.429, 10.861], [2.584, 2.646, 5.547], [4.185, 0.449, 6.008], [9.515, 9.741, 5.07], [1.405, 5.894, 9.577], [2.039, 4.202, 7.573], [7.746, 1.691, 7.87], [0.207, 3.969, 10.871], [6.371, 1.012, 7.413], [2.822, 1.136, 9.257], [0.568, 9.525, 5.63], [7.712, 2.092, 13.595], [5.464, 5.647, 9.406], [3.492, 7.627, 14.068], [9.56, 9.828, 8.044], [6.251, 9.898, 10.045], [1.297, 8.131, 5.133], [8.984, 5.906, 9.868], [2.238, 10.372, 10.021], [8.597, 4.931, 5.433], [0.151, 9.567, 12.052], [7.24, 1.895, 9.42], [2.587, 3.187, 13.584], [0.085, 3.268, 6.045], [8.192, 7.524, 12.596], [5.216, 5.256, 10.976], [8.351, 9.051, 7.289], [9.152, 0.88, 7.874], [5.559, 10.349, 6.666], [1.452, 4.061, 14.353], [2.307, 8.619, 13.535], [2.138, 6.81, 7.309], [2.179, 2.484, 9.962], [9.682, 9.585, 9.65], [5.99, 1.471, 11.596], [5.556, 4.996, 13.757], [9.245, 4.48, 8.017], [2.243, 1.184, 7.699], [7.773, 6.522, 7.384], [10.498, 5.496, 10.4], [4.573, 5.219, 12.49], [9.147, 3.828, 6.509], [1.614, 5.299, 5.25], [7.123, 0.93, 12.634], [8.038, 7.598, 5.047], [1.598, 0.23, 5.297], [6.657, 4.666, 8.644], [1.607, 3.85, 6.055], [4.051, 5.562, 8.567], [10.165, 6.702, 6.413], [6.602, 9.758, 5.526], [5.948, 1.024, 10.034], [1.216, 6.734, 5.974], [3.49, 4.006, 12.519], [0.105, 6.535, 11.665], [5.402, 8.66, 9.369], [2.69, 1.112, 6.13], [9.43, 6.554, 12.858], [4.901, 8.244, 14.454], [9.724, 10.437, 11.066], [4.069, 8.306, 10.154], [0.992, 2.546, 11.033], [8.066, 5.465, 8.564], [10.325, 7.086, 14.181], [8.306, 0.184, 11.788], [8.619, 6.443, 6.011], [5.19, 9.317, 7.898], [2.451, 5.576, 8.321], [8.099, 9.102, 5.677], [5.504, 4.049, 23.135], [4.034, 7.55, 24.523], [2.739, 2.303, 24.898], [4.017, 2.574, 20.575], [5.181, 9.3, 24.948], [6.845, 5.86, 21.26], [9.47, 4.431, 15.631], [8.034, 4.051, 22.945], [9.581, 9.254, 21.077], [6.621, 5.8, 23.426], [1.37, 2.303, 23.423], [4.641, 0.241, 19.905], [9.334, 3.945, 18.954], [7.058, 7.475, 19.044], [1.371, 9.302, 23.42], [2.781, 7.573, 17.404], [10.432, 2.3, 24.949], [2.975, 0.72, 20.844], [8.766, 9.36, 14.983], [2.74, 9.304, 24.895], [2.738, 5.806, 24.896], [4.034, 0.55, 24.525], [8.118, 4.043, 20.758], [6.446, 10.361, 13.657], [2.697, 4.07, 20.88], [1.82, 0.677, 19.228], [1.569, 2.265, 21.292], [4.744, 7.872, 20.089], [5.766, 9.307, 18.93], [2.784, 7.552, 22.938], [1.253, 9.115, 17.427], [5.179, 5.799, 24.948], [0.828, 0.536, 14.896], [7.988, 5.802, 24.902], [9.781, 0.393, 19.204], [5.645, 2.123, 19.454], [0.254, 4.052, 23.136], [6.987, 9.288, 21.122], [0.255, 7.552, 23.135], [10.432, 9.301, 24.948], [9.285, 7.551, 24.528], [1.508, 4.022, 19.32], [7.38, 6.8, 15.486], [5.63, 6.019, 19.497], [9.326, 5.751, 20.789], [0.555, 9.303, 19.452], [4.033, 4.049, 24.526], [8.034, 0.551, 22.944], [4.086, 5.523, 20.715], [7.99, 2.303, 24.903], [8.036, 7.55, 22.944], [0.324, 2.258, 19.353], [1.619, 5.835, 21.344], [6.622, 2.302, 23.428], [1.973, 9.315, 21.152], [7.035, 0.67, 19.167], [6.529, 4.09, 19.292], [2.784, 0.552, 22.939], [5.506, 0.552, 23.136], [9.287, 0.55, 24.527], [0.255, 0.551, 23.132], [1.369, 5.803, 23.422], [3.036, 7.355, 20.928], [5.181, 2.3, 24.953], [6.622, 9.301, 23.425], [8.339, 0.47, 20.767], [5.508, 7.55, 23.135], [9.284, 4.051, 24.53], [7.99, 9.304, 24.901], [8.344, 7.608, 20.765], [2.782, 4.052, 22.941], [10.431, 5.802, 24.95], [4.606, 4.221, 16.23], [7.537, 4.952, 14.541], [6.787, 3.748, 16.122], [2.078, 8.386, 11.056], [6.61, 0.902, 15.819], [1.02, 6.209, 17.29], [9.331, 2.328, 20.864], [0.215, 9.238, 14.117], [0.58, 2.259, 17.372], [4.907, 2.243, 17.568], [0.721, 5.627, 15.387], [1.928, 7.465, 19.306], [0.297, 5.788, 19.24], [8.568, 8.126, 16.908], [4.322, 6.016, 17.882], [2.84, 6.836, 15.406], [6.126, 7.151, 9.315], [9.942, 2.331, 14.345], [1.56, 2.33, 12.575], [3.674, 6.581, 12.768], [2.165, 0.784, 16.691], [8.646, 3.349, 17.164], [6.745, 9.484, 17.16], [9.734, 7.737, 19.084], [4.088, 9.031, 17.725], [6.821, 2.304, 21.271], [3.448, 2.513, 14.786], [8.636, 1.577, 16.195], [6.966, 8.349, 14.04], [8.988, 5.014, 13.078]]}, "structure_after_r2SCAN": {"cell_angstrom": [10.5, 10.5, 30.0], "elements": "O O O O O O O O O Si O O Si Si O Si Si Si O O O O O O O Si O O O O O Si O O O O O O O O O O Si Si Si O Si O O O Si O O O Si Si O O Si Si Si O Si O Si Si O O Si O Si Si O Hf O O O O O O O Hf Hf O O O Hf Hf O Hf O O O Hf Hf O Hf O O O Hf O O O O O O Hf O O O O Hf O O Hf O Hf Hf O O O O Hf O Hf O O O O O Hf O Hf Hf O Hf Hf O Hf O Hf O O La In O La La O O In O O In O In La O O O La O O La In O O O O O O In O", "tags": "100100010010101110101101110110001101111000110010000000101110111110110000222121121221112121122211111112121211212221111122122112111222221221222122111111111111111111111111111111", "positions_angstrom": [[4.459, 1.417, 9.4], [7.977, 2.748, 6.674], [0.426, 9.484, 7.257], [10.271, 1.463, 10.609], [2.584, 2.646, 5.547], [4.185, 0.449, 6.008], [9.515, 9.741, 5.07], [1.403, 5.905, 9.562], [2.039, 4.202, 7.573], [7.746, 1.691, 7.87], [0.147, 4.014, 10.842], [6.371, 1.012, 7.413], [2.821, 1.217, 9.253], [0.568, 9.525, 5.63], [7.729, 2.169, 13.664], [5.47, 5.657, 9.366], [3.459, 7.542, 13.782], [9.56, 9.828, 8.044], [6.189, 9.955, 10.074], [1.297, 8.131, 5.133], [8.982, 5.958, 9.838], [2.261, 10.443, 10.005], [8.597, 4.931, 5.433], [0.178, 9.699, 11.983], [7.239, 1.923, 9.406], [2.495, 3.036, 13.439], [0.085, 3.268, 6.045], [8.256, 7.818, 12.361], [5.201, 5.172, 10.896], [8.351, 9.051, 7.289], [9.152, 0.88, 7.874], [5.559, 10.349, 6.666], [1.623, 3.991, 14.454], [2.266, 8.56, 13.364], [2.138, 6.81, 7.309], [2.14, 2.545, 9.953], [9.651, 9.554, 9.642], [6.022, 1.609, 11.586], [5.345, 4.972, 13.602], [9.245, 4.48, 8.017], [2.243, 1.184, 7.699], [7.773, 6.522, 7.384], [10.487, 5.535, 10.373], [4.398, 5.127, 12.303], [9.147, 3.828, 6.509], [1.614, 5.299, 5.25], [7.159, 1.062, 12.617], [8.038, 7.598, 5.047], [1.598, 0.23, 5.297], [6.657, 4.666, 8.644], [1.607, 3.85, 6.055], [4.051, 5.562, 8.567], [10.165, 6.702, 6.413], [6.602, 9.758, 5.526], [5.934, 1.093, 10.039], [1.216, 6.734, 5.974], [3.351, 3.885, 12.349], [0.11, 6.619, 11.6], [5.393, 8.685, 9.379], [2.69, 1.112, 6.13], [9.356, 6.722, 12.7], [4.887, 8.183, 14.001], [9.696, 10.501, 11.003], [4.06, 8.298, 10.139], [0.881, 2.567, 10.954], [8.066, 5.465, 8.564], [10.213, 7.158, 14.093], [8.308, 0.296, 11.761], [8.619, 6.443, 6.011], [5.19, 9.317, 7.898], [2.451, 5.576, 8.321], [8.099, 9.102, 5.677], [5.482, 3.984, 22.792], [4.013, 7.484, 24.179], [2.717, 2.238, 24.554], [3.976, 2.5, 20.261], [5.159, 9.234, 24.605], [6.8, 5.772, 20.915], [9.226, 4.476, 15.515], [8.012, 3.986, 22.602], [9.55, 9.183, 20.729], [6.599, 5.734, 23.082], [1.348, 2.237, 23.079], [4.583, 0.168, 19.597], [9.379, 3.949, 18.626], [7.022, 7.41, 18.714], [1.35, 9.236, 23.077], [2.741, 7.487, 17.085], [10.41, 2.234, 24.606], [2.904, 0.662, 20.51], [8.883, 9.634, 14.858], [2.718, 9.239, 24.552], [2.716, 5.74, 24.553], [4.012, 0.484, 24.182], [8.153, 3.978, 20.447], [6.415, 10.477, 13.586], [2.64, 3.982, 20.531], [1.777, 0.598, 18.889], [1.521, 2.201, 20.958], [4.713, 7.788, 19.756], [5.725, 9.237, 18.605], [2.763, 7.486, 22.594], [1.235, 9.003, 17.106], [5.157, 5.734, 24.604], [1.077, 0.444, 14.811], [7.967, 5.737, 24.558], [9.747, 0.296, 18.831], [5.593, 2.015, 19.174], [0.232, 3.987, 22.792], [6.955, 9.206, 20.814], [0.234, 7.486, 22.792], [10.411, 9.236, 24.605], [9.263, 7.486, 24.184], [1.502, 3.914, 18.941], [7.383, 6.88, 15.105], [5.593, 5.964, 19.173], [9.307, 5.702, 20.506], [0.543, 9.225, 19.096], [4.011, 3.983, 24.182], [8.013, 0.486, 22.6], [4.047, 5.433, 20.359], [7.969, 2.238, 24.559], [8.014, 7.485, 22.6], [0.252, 2.187, 18.845], [1.584, 5.75, 20.999], [6.6, 2.236, 23.084], [1.934, 9.244, 20.817], [6.965, 0.552, 18.888], [6.62, 4.026, 18.87], [2.762, 0.486, 22.596], [5.484, 0.486, 22.792], [9.265, 0.484, 24.183], [0.234, 0.486, 22.788], [1.348, 5.737, 23.078], [3.005, 7.267, 20.592], [5.159, 2.235, 24.609], [6.6, 9.235, 23.082], [8.333, 0.386, 20.412], [5.486, 7.485, 22.791], [9.262, 3.985, 24.186], [7.968, 9.238, 24.557], [8.314, 7.536, 20.424], [2.76, 3.986, 22.598], [10.41, 5.736, 24.607], [4.189, 4.29, 15.82], [7.379, 4.935, 14.23], [6.418, 3.945, 15.835], [2.004, 8.431, 10.887], [6.498, 1.035, 15.72], [1.07, 6.093, 16.974], [9.289, 2.249, 20.464], [0.302, 9.253, 13.992], [0.734, 2.138, 16.942], [4.804, 2.118, 17.312], [0.49, 5.526, 15.12], [1.892, 7.388, 18.996], [0.271, 5.705, 18.894], [8.559, 8.153, 16.552], [4.268, 5.971, 17.595], [2.945, 6.737, 15.153], [6.121, 7.169, 9.325], [9.975, 2.072, 14.862], [1.346, 2.295, 12.522], [3.478, 6.474, 12.503], [2.517, 0.609, 16.482], [8.035, 3.789, 17.09], [6.661, 9.442, 16.84], [9.704, 7.648, 18.745], [4.008, 9.025, 17.398], [6.779, 2.293, 20.934], [3.442, 2.281, 14.526], [8.366, 1.849, 16.55], [6.918, 8.474, 13.768], [8.841, 5.21, 12.85]]}, "run_times": ["melt and quench of 2 cells with the learned potential PET-MAD, 64 runs (174 atoms): 2,218 to 4,965 s each on 4 vCPUs (AMD EPYC, Intel Xeon).", "r²SCAN relaxation, 128 runs (174 atoms): 149 to 1,180 s each on 16 vCPUs (AMD EPYC, Intel Xeon).", "HSE06 single point, 4 runs (174 atoms): 470 to 795 s each on 16 vCPUs (AMD EPYC, Intel Xeon)."]}